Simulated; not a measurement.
{"material": "amorphous Ge₂₃Sb₁₁Se₆₆", "nominal_atomic_percent": {"Ge": 23.0, "Sb": 11.0, "Se": 66.0}, "how_its_cells_were_made": "A learned potential (a NEP) cooled 6 melts of about 100 atoms (starting temperature 1200 K) at 0.7 K/ps, under 0.3 GPa, and another, PET-MAD, annealed them. VASP, in r²SCAN+rVV10 without spin, then relaxed each glass's atoms and volume at 0 K. The melts were cooled under a load, which was chosen to bring six trial glasses near their measured densities. So fast a quench leaves more disorder than a real glass has, and the composition may really crystallise or unmix.", "cell": "Number 5 of 6. One cell's values scatter about the glass's.", "atoms_in_the_cell": {"Ge": 23, "Sb": 10, "Se": 65}, "structure": {"method": "A learned potential's quench, last relaxed in r²SCAN+rVV10 by our DFT code.", "cubic_cell_side_angstrom": 14.613, "positions_angstrom": {"Ge": [[2.65, 13.77, 9.86], [5.33, 11.48, 8.88], [14.31, 0.95, 5.84], [10.32, 12.49, 5.88], [2.61, 4.62, 11.0], [11.64, 5.89, 9.57], [1.02, 9.28, 5.27], [3.83, 11.18, 12.24], [10.64, 9.15, 10.74], [4.71, 1.6, 1.36], [6.36, 0.94, 4.44], [9.78, 4.68, 6.8], [12.69, 14.19, 14.32], [4.83, 3.48, 13.47], [11.27, 1.45, 5.79], [8.68, 5.0, 0.76], [3.26, 8.95, 0.64], [6.88, 4.96, 7.86], [13.79, 4.56, 11.42], [0.5, 12.59, 12.41], [4.17, 9.1, 6.52], [3.85, 6.42, 8.08], [0.19, 8.99, 2.44]], "Sb": [[6.77, 7.76, 1.72], [7.08, 14.54, 11.18], [10.16, 1.8, 13.7], [12.52, 9.75, 7.22], [9.94, 9.64, 2.97], [3.0, 0.45, 6.3], [9.06, 8.43, 13.79], [9.64, 12.33, 12.53], [14.48, 7.62, 13.49], [6.67, 13.05, 2.34]], "Se": [[9.69, 14.4, 10.92], [1.43, 14.13, 14.01], [8.67, 10.4, 10.98], [8.75, 3.8, 8.79], [6.2, 10.09, 7.13], [10.48, 14.24, 0.54], [8.97, 10.56, 0.69], [4.34, 7.97, 2.53], [5.27, 3.34, 7.12], [10.07, 6.93, 1.05], [12.9, 12.15, 13.05], [6.92, 1.71, 6.62], [11.49, 8.78, 12.89], [3.14, 1.2, 8.85], [5.25, 10.02, 10.75], [4.42, 2.86, 11.26], [0.52, 8.77, 7.57], [7.96, 0.68, 2.69], [13.78, 6.67, 10.24], [13.92, 5.11, 13.72], [7.2, 12.91, 13.2], [10.1, 9.14, 6.46], [3.93, 13.58, 11.91], [7.83, 5.14, 13.09], [12.71, 0.63, 4.09], [12.72, 1.62, 13.13], [2.88, 8.65, 8.55], [9.96, 12.21, 3.57], [12.54, 12.29, 6.71], [6.97, 13.15, 8.93], [13.89, 10.43, 4.13], [5.87, 13.26, 4.81], [2.4, 4.7, 8.47], [14.52, 13.96, 1.2], [9.13, 11.06, 7.36], [0.74, 2.97, 10.77], [2.99, 10.58, 5.14], [12.52, 10.17, 9.77], [4.42, 13.88, 1.23], [0.88, 13.57, 6.32], [4.89, 10.39, 14.25], [12.82, 1.74, 7.54], [6.54, 2.23, 14.56], [1.19, 7.38, 3.89], [7.57, 9.05, 3.84], [3.04, 2.94, 0.35], [5.63, 5.8, 13.49], [0.33, 13.66, 10.31], [8.01, 6.11, 6.12], [9.68, 7.19, 9.86], [1.49, 2.39, 5.4], [4.71, 2.4, 3.6], [5.84, 6.42, 9.4], [4.38, 6.86, 5.78], [9.51, 0.0, 6.5], [13.22, 7.9, 1.17], [1.64, 10.5, 1.36], [1.59, 10.47, 12.02], [10.12, 3.31, 4.9], [11.57, 3.86, 10.79], [3.14, 12.1, 8.25], [10.28, 3.33, 1.22], [11.91, 5.6, 7.23], [7.0, 5.24, 2.39], [2.35, 7.04, 14.22]]}}, "density": {"method": "The volume that VASP's r²SCAN+rVV10 gave after the learned potential's quench.", "known_error": "It was about 4% under the measured density in 32 chalcogenide glasses and films.", "g_per_cm3": 4.27}, "thermal_conductivity": {"method": "Calculated by the harmonic theory of Allen and Feldman, in r²SCAN+rVV10 without spin, by our plane-wave PAW DFT code. That relaxed the cell's atoms again at its volume, to 0.003 eV/Å, and found its force constants by perturbation theory, at 300 eV and Γ. They were interpolated to 4×4×4 wavevectors, with the long-ranged forces of the Born charges. A mode's diffusivity sums its couplings to the others by the heat flux, and we gave that sum's delta function a Gaussian's standard deviation of 0.39 meV, which is four spacings of the lower half of the modes. The modes have Bose–Einstein statistics, and the structure is frozen at every temperature. Anharmonicity, the long free paths of sound waves, any electrons' heat and a film's interfaces are left out.", "known_error": "It usually reads low, and it failed its check on changes. For about 35 chalcogenide glasses and films at room temperature, it gave a median of about 0.75 of the measured value, and 0.6 to 1.15 for eight in ten. Most bulk selenides read about 0.7, as did Ge₂Sb₂Te₅, the best-measured film, while one laboratory's films and two Te-rich glasses mostly read high. It followed the changes among bulk Ge–Ga–Se glasses, but among like tellurides it did worse than assuming none. Other temperatures are unchecked, and many such glasses soften or crystallise below 600 K.", "at_300_k_w_per_m_k": 0.138, "along_x_y_and_z_at_300_k_w_per_m_k": [0.155, 0.121, 0.14], "by_temperature_w_per_m_k": {"100 K": 0.123, "150 K": 0.131, "200 K": 0.135, "250 K": 0.137, "300 K": 0.138, "400 K": 0.14, "500 K": 0.14, "600 K": 0.141}}, "dielectric_response": {"method": "Perturbation theory in r²SCAN+rVV10 by our DFT code, on one shifted k-point, with the ions' part from the harmonic modes at Γ. One soft mode can dominate that part in a cell.", "known_error": "These weren't checked against measurements, and defect levels in a quenched cell's gap can inflate them. In 99 chalcogenide cells the electronic constant was a median 6% above that of a method in VASP, and the static one 9%. In this cell, the program warned that the k-points may be too few for this response.", "electronic_dielectric_constant": 6.82, "static_dielectric_constant": 11.6, "mean_born_charges_e": {"Ge": 2.41, "Sb": 2.48, "Se": -1.24}}, "run_times": ["r²SCAN+rVV10 relaxation, perturbation theory with a field and Allen–Feldman sums in our DFT code (98 atoms): 1,191 s on 16 vCPUs (AMD EPYC)."]}